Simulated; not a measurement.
{"formula": "Ti4RhPd3", "space_group": "P4/mmm", "property": "electric field gradients and quadrupole couplings", "method": {"name": "r²SCAN", "program": "our DFT code", "known_error": "In our tests on 74 crystals, none a known magnet or with a U, 83 quadrupole couplings lay typically 10% from the measured ones, but small ones can be far off, and in four salts with nearly degenerate d orbitals Fe's Mössbauer splittings were mostly 1.6 to 3 times too large."}, "notes": ["The gradients are for atoms at rest. Vzz is the tensor's principal value of largest size. A coupling is the size of eQVzz/h, for the isotope's tabulated quadrupole moment Q (Stone, IAEA, INDC(NDS)-0833, 2021). A site's number counts its element's sites in the structure's order.", "The gradients are those of the magnetic state, whose order, uneven filling of the orbitals or slight distortion can give a site a gradient or an asymmetry that the structure's symmetry forbids. Where it makes a site's atoms differ, the largest is given. An NQR line leaves out the hyperfine field of that order, which would split it.", "The remaining notes are on the crystal's structure and ground state.", "r²SCAN can give a metal moments that are too large, or that the real one lacks, and can choose the wrong order."], "caution": "Some of these results are doubtful; see the notes after them.", "structure": {"cell": {"a": 2.859, "c": 14.962}, "sites": [["Ti", "2g", 0, 0, 0.1172], ["Ti", "2g", 0, 0, 0.3733], ["Rh", "1c", 0.5, 0.5, 0], ["Pd", "1d", 0.5, 0.5, 0.5], ["Pd", "2h", 0.5, 0.5, 0.2452]], "relaxed_in": "r²SCAN", "starting_structure": "a calculated one from the Alexandria database"}, "values": {"sites": {"Ti1": {"Vzz_1e21_V_per_m2": 0.1, "asymmetry": 0.0, "Vzz_axis": "along c", "isotope": "49Ti", "quadrupole_coupling_size_MHz": 0.627, "highest_NQR_line_MHz": 0.134}, "Ti2": {"Vzz_1e21_V_per_m2": 0.54, "asymmetry": 0.0, "Vzz_axis": "along c", "isotope": "49Ti", "quadrupole_coupling_size_MHz": 3.23, "highest_NQR_line_MHz": 0.691}, "Rh": {"Vzz_1e21_V_per_m2": 5.93, "asymmetry": 0.0}, "Pd1": {"Vzz_1e21_V_per_m2": -0.77, "asymmetry": 0.0, "isotope": "105Pd", "quadrupole_coupling_size_MHz": 12.2, "highest_NQR_line_MHz": 3.67}, "Pd2": {"Vzz_1e21_V_per_m2": 0.69, "asymmetry": 0.0, "isotope": "105Pd", "quadrupole_coupling_size_MHz": 10.9, "highest_NQR_line_MHz": 3.28}}}, "ground_state": {"method": "r²SCAN", "program": "our DFT code", "energy_above_hull_meV_per_atom": 31, "magnetic_order": "antiferromagnetic"}, "notes_on_the_results": {"notes": ["At Ti1, a coarser mesh of k-points changes the gradient by 13%.", "The gradient at Pd1 and Pd2 is what is left of large parts that cancel. In our repeats of gradients over 0.3 × 10²¹ V/m² that passed our other checks, our DFT code's and VASP's sizes differed by over a quarter at 3 of 36 sites of Pd and 12 of 55 of Pt.", "At Rh, Pd1 and Pd2, a coarser mesh of k-points may change the gradient by up to a quarter, or by 0.04 × 10²¹ V/m² where it is small."]}, "run_times": {"this_property": ["Our DFT code, r²SCAN single point with electric field gradients, 2 runs (8 atoms, spin-polarised): 68 s (1,452 k-points) and 2.5 min (3,136 k-points) on 16 vCPUs (AMD EPYC)."]}}